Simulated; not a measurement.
{"formula": "MgTaN2", "space_group": "I4_1/amd", "property": "electric field gradients and quadrupole couplings", "method": {"name": "r²SCAN", "program": "dft", "known_error": "In our tests on 74 crystals, 83 quadrupole couplings of various elements lay typically 10% from the measured ones, and within 25% four times in five, though small ones can be far off."}, "notes": ["The gradients are for atoms at rest. Vzz is the tensor's principal value of largest size. A coupling is the size of eQVzz/h, for the isotope's tabulated quadrupole moment Q (Stone, IAEA, INDC(NDS)-0833, 2021).", "Spin–orbit coupling is left out, which can move the gradients at and beside Ta. In our tests it moved some heavy elements' by next to nothing, and Bi's in Bi₂Se₃ by over half."], "caution": "Some of these results are doubtful; see the notes after them.", "structure": {"origin_choice": 2, "cell": {"a": 4.287, "c": 8.845}, "sites": [["Mg", "4a", 0, 0.75, 0.125], ["Ta", "4b", 0, 0.25, 0.375], ["N", "8e", 0, 0.25, 0.1236]], "relaxed_in": "r²SCAN", "starting_structure": "a calculated one from the Materials Project"}, "values": {"sites": {"Mg": {"Vzz_1e21_V_per_m2": 0.93, "asymmetry": 0.0, "isotope": "25Mg", "quadrupole_coupling_size_MHz": 4.46, "highest_NQR_line_MHz": 1.34}, "Ta": {"Vzz_1e21_V_per_m2": 9.54, "asymmetry": 0.0, "isotope": "181Ta", "quadrupole_coupling_size_MHz": 731, "highest_NQR_line_MHz": 157}, "N": {"Vzz_1e21_V_per_m2": 1.53, "asymmetry": 0.15, "Vzz_axis": "along c (along its bonds to Mg and Ta)", "isotope": "14N", "quadrupole_coupling_size_MHz": 0.754, "highest_NQR_line_MHz": 0.594}}}, "ground_state": {"method": "r²SCAN", "program": "dft", "energy_above_hull_meV_per_atom": 72, "magnetic_order": "none"}, "notes_on_the_results": {"notes": ["By Löwdin's projections, N's p orbital along the axis of Vzz holds 1.48 electrons, and the two across it 1.54 each on average. These counts move charge from anions to cations, so they compare only between sites with like neighbours, and to about 0.03 electron. In our tests an imbalance of under 0.2 electron followed the gradient poorly.", "At Mg and Ta, a coarser mesh of k-points may change the gradient by up to a quarter, or by 0.04 × 10²¹ V/m² where it is small.", "The remaining notes are on the crystal's structure and ground state.", "Learned potentials relaxed some other structures of this formula and put them higher, and DFT didn't calculate them, so one may still be lower."]}, "run_times": {"this_property": ["r²SCAN single point with electric field gradients (8 atoms, 4,800 k-points): 8 s on 16 vCPUs (AMD EPYC).", "r²SCAN single point with electric field gradients (8 atoms, 2,304 k-points): 14 s on 4 vCPUs (AMD EPYC).", "r²SCAN single point (8 atoms, 1,024 k-points): 9 s on 4 vCPUs (AMD EPYC).", "Together these used 3.7 vCPU-minutes."]}}